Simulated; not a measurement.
{"formula": "AsTeSe", "space_group": "C2/m", "property": "infrared spectrum", "method": {"name": "r²SCAN+rVV10, from the harmonic vibrations at Γ and the Born charges, with the response to a field in r²SCAN", "program": "dft", "known_error": "In our tests of r²SCAN on 200 measured infrared and Raman lines of 41 crystals, half of the frequencies were within 1.6% and nine in ten within 7%, soft ones worst, but no intensity was compared with a measurement."}, "notes": ["By symmetry, the optical modes are 6Ag + 3Bg, seen in Raman spectra alone; and 2Au + 4Bu, seen in infrared spectra alone.", "Only a few kinds of bond are examined in naming a mode's motion, so it may also stretch others.", "The lines are at their harmonic, transverse frequencies, and a negative one is imaginary. Stability away from Γ wasn't calculated. Intensities are areas, averaged over directions and for a mole of the formula as it's written. A relative one has the largest as 100, and is null where symmetry forbids the line. Brackets give the direction of the field that is absorbed. Only the main shares of the kinetic energy are given.", "The remaining notes are on the crystal's structure and ground state.", "The ground state's two gaps alone don't show whether spin–orbit coupling has inverted the bands.", "With spin–orbit coupling a gap in r²SCAN+rVV10 is usually too narrow, unless the bands are inverted, so it needn't be nearer the real one than the gap without."], "caution": "Some of these results are doubtful; see the notes after them.", "structure": {"cell": {"a": 11.079, "b": 3.993, "c": 7.98, "beta": 106.28}, "sites": [["As", "4i", 0.1272, 0, 0.3415], ["Te", "4i", 0.373, 0, 0.9167], ["Se", "4i", 0.3496, 0, 0.4028]], "relaxed_in": "r²SCAN+rVV10", "starting_structure": "a calculated one from the Alexandria database"}, "values": {"infrared_active_lines": 6, "strongest_line_cm-1": null, "as_calculated_for_the_unstable_structure": {"strongest_line_cm-1": null, "its_intensity_km_per_mol": null, "total_intensity_km_per_mol": 1850, "highest_polar_longitudinal_frequency_cm-1": 279, "lines": [{"frequency_cm-1": -43, "symmetry": "Au (∥ b)", "relative_intensity": 100, "raman_active": false, "kinetic_energy": "As 72%, Se 17%", "motion": "stretches As–Se"}, {"frequency_cm-1": 51, "symmetry": "Bg", "relative_intensity": null, "raman_active": true, "kinetic_energy": "As 87%", "motion": "stretches As–Se"}, {"frequency_cm-1": 58, "symmetry": "Ag", "relative_intensity": null, "raman_active": true, "kinetic_energy": "Te 57%, As 24%, Se 19%"}, {"frequency_cm-1": 59, "symmetry": "Bg", "relative_intensity": null, "raman_active": true, "kinetic_energy": "Te 72%, Se 28%"}, {"frequency_cm-1": 68, "symmetry": "Bu (⊥ b)", "relative_intensity": 0, "raman_active": false, "kinetic_energy": "Te 54%, Se 25%, As 22%"}, {"frequency_cm-1": 94, "symmetry": "Au (∥ b)", "relative_intensity": 0, "raman_active": false, "kinetic_energy": "Se 55%, Te 44%"}, {"frequency_cm-1": 114, "symmetry": "Ag", "relative_intensity": null, "raman_active": true, "kinetic_energy": "Se 55%, As 40%"}, {"frequency_cm-1": 119, "symmetry": "Bu (⊥ b)", "relative_intensity": 1, "raman_active": false, "kinetic_energy": "Se 60%, Te 40%"}, {"frequency_cm-1": 131, "symmetry": "Bg", "relative_intensity": null, "raman_active": true, "kinetic_energy": "Se 62%, Te 26%"}, {"frequency_cm-1": 139, "symmetry": "Ag", "relative_intensity": null, "raman_active": true, "kinetic_energy": "Se 67%, Te 30%"}, {"frequency_cm-1": 149, "symmetry": "Bu (⊥ b)", "relative_intensity": 37, "raman_active": false, "kinetic_energy": "As 70%", "motion": "stretches As–Se"}, {"frequency_cm-1": 169, "symmetry": "Ag", "relative_intensity": null, "raman_active": true, "kinetic_energy": "As 58%, Te 35%"}, {"frequency_cm-1": 188, "symmetry": "Ag", "relative_intensity": null, "raman_active": true, "kinetic_energy": "Te 72%, As 28%"}, {"frequency_cm-1": 261, "symmetry": "Ag", "relative_intensity": null, "raman_active": true, "kinetic_energy": "Se 52%, As 48%", "motion": "stretches As–Se"}, {"frequency_cm-1": 276, "symmetry": "Bu (⊥ b)", "relative_intensity": 3, "raman_active": false, "kinetic_energy": "As 54%, Se 45%", "motion": "stretches As–Se"}]}}, "ground_state": {"method": "r²SCAN+rVV10", "program": "dft", "energy_above_hull_meV_per_atom": 38, "magnetic_order": "none"}, "notes_on_the_results": {"notes": ["The mode at 43i cm⁻¹ would give the strongest line if its frequency were real. No line or strength counts as a value, since the structure is unstable.", "The Born charges, as means over directions and each element's atoms, are 4.77 for As, −1.78 for Te and −2.99 for Se. A line's dipole needn't follow from the mean Born charges, since their principal values run from 0.70 to 8.51 for As, from −4.05 to 0.49 for Te and from −4.46 to −1.04 for Se.", "An imaginary frequency means that in r²SCAN+rVV10 the crystal would distort along that vibration. Moving the atoms along the vibration at 43i cm⁻¹ would lower the space group to C2.", "Spin–orbit coupling more than halves the gap in r²SCAN+rVV10, so these values, which leave it out, may be far off.", "The remaining notes are on the crystal's structure and ground state.", "In r²SCAN+rVV10, a gap as narrow as this crystal's is often half the real one, or less."]}, "run_times": {"this_property": ["r²SCAN+rVV10 finite-difference Γ-point phonons with their ground state (6 atoms, 240 k-points): 64 s on 16 vCPUs (AMD EPYC).", "r²SCAN DFPT permittivity and Born charges with their ground state (6 atoms, 240 k-points, 1,050-point k-mesh for the density and further k-points of its own for the field's response): 88 s on 16 vCPUs (AMD EPYC).", "Together these used 41 vCPU-minutes."]}}